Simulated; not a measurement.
{"formula": "LiFeO2", "space_group": "R-3m", "property": "relaxed structure and formation energy", "method": {"name": "r²SCAN+U (U = 2.5 eV on Fe)", "program": "dft", "known_error": "On oxides and halides with a U in our tests, it missed measured formation enthalpies by 0.03 eV per atom and volumes by 1% on average. Its competing phases and elements may have used any of our builds. Put on one zero, their energies agreed within 0.13 meV per atom in nine of ten, but about one magnetic run in fifty ended in another state."}, "notes": ["A learned potential took the relaxation's first steps, and DFT finished it. No distortion of lower symmetry was looked for, except any that an order of spins or orbitals brings, so the crystal may be unstable against one.", "The hull is built from a list of measured and predicted phases of these elements, in the same method. Most of those were relaxed by a learned potential and then loosely by DFT, which in a few left the potential's cell as it was.", "The energies of the metals with a U, and of O₂, F₂ and Cl₂, each have a shift that is fitted to measured formation enthalpies.", "The formation energy is relative to bcc Li, Fe's fitted energy and O₂'s fitted energy.", "A real form can lie above another if it is made at high pressure or temperature. DFT can also misrank two forms, as r²SCAN puts rutile above anatase, and hcp Co above bcc.", "Its gap is called direct or indirect in the zone of the magnetic cell, which is twice as large as the crystal's primitive cell and folds its bands.", "In our tests on oxides, the gap in r²SCAN with a U missed measured ones by 0.5 eV on average, and was about as often too wide as too narrow.", "r²SCAN+U can choose the wrong magnetic order, or give one to a crystal that really has none."], "values": {"formation_energy_eV_per_atom": -1.922, "energy_above_hull_meV_per_atom": 27, "band_gap_eV": 1.84, "gap_is_direct": false, "least_direct_gap_eV": 2.05, "density_g_per_cm3": 4.3, "volume_Å3_per_atom": 9.15, "magnetic_order": "antiferromagnetic", "kind_of_order_is_decided_in_this_method": true, "net_moment_μB_per_formula_unit": 0.0, "dimensions_of_bonding": 3, "is_polar": false, "nearest_neighbours_Å": {"Fe–O": 2.04, "Li–O": 2.15}, "neighbours": {"Li": "6 O at 2.15 Å [LiO₆ octahedron, angles 87 to 93°]", "Fe": "6 O at 2.04 Å [FeO₆ octahedron]", "O": "3 Fe at 2.04 Å and 3 Li at 2.15 Å"}, "shortest_distances_of_other_pairs_Å": {"Li–Li": 2.96, "Fe–Fe": 2.96, "Li–Fe": 2.96}, "lowest_mixture_of_other_formulas": [{"formula": "Li4Fe2O5", "space_group": "Cmmm", "share_of_atoms": 0.611, "formation_energy_eV_per_atom": -1.952, "structure_is_from": "OQMD"}, {"formula": "LiFe5O8", "space_group": "P4_332", "share_of_atoms": 0.389, "formation_energy_eV_per_atom": -1.789, "structure_is_from": "the Materials Project"}], "energy_above_that_mixture_meV_per_atom": -33}, "measured": ["Measured on LiFeO2 (cubic, Fm-3m): density 4.368 g/cm³ (single crystal).", "Measured on LiFeO2 (alloy, Fm-3m): formation enthalpy -750.7 kJ/mol (solution calorimetry).", "Measured on LiFeO2 (alloy, Fm-3m): formation enthalpy -1.945 eV/atom (solution calorimetry).", "Measured on LiFeO2 (cubic, Fm-3m): formation enthalpy -769 kJ/mol (298 K)."], "structure": {"cell": {"a": 2.956, "c": 14.511}, "sites": [["Li", "3a", 0, 0, 0], ["Fe", "3b", 0, 0, 0.5], ["O", "6c", 0, 0, 0.2435]], "relaxed_in": "r²SCAN+U (U = 2.5 eV on Fe)", "before_relaxation": {"source": "a calculated one from the Materials Project", "space_group": "R-3m", "cell": {"a": 2.943, "c": 14.442}, "sites": [["Li", "3a", 0, 0, 0], ["Fe", "3b", 0, 0, 0.5], ["O", "6c", 0, 0, 0.2443]]}}, "notes_on_the_results": {"notes": ["Through its 6 O, Li shares edges with 6 Li and 6 Fe, and corners with 6 Fe. Through its 6 O, Fe shares edges with 6 Li and 6 Fe, and corners with 6 Li.", "The crystal lies 27 meV per atom above another structure of this formula, one from the Materials Project in space group I4_1/amd. That structure has a formation energy of −1.949 eV per atom and 9.0 Å³ per atom, and is listed with 8 atoms in its primitive cell. On its own mesh of k-points, that structure's gap is 2.5 eV in r²SCAN+U (a full calculation may find another magnetic order, and a gap that differs by about 1 eV). The Materials Project or the COD lists a sample in that space group.", "The relaxed crystal is itself among the listed phases, one from the Materials Project, and the Materials Project or the COD lists a sample in its space group.", "Occupations of the d shells' natural orbitals, out of 1 for each spin, with U = 2.5 eV on Fe: Fe, majority 1.00 × 3, 0.99 × 2 and minority 0.28 × 2, 0.09 × 2, 0.08."]}, "run_times": {"relaxation_and_ground_state": ["r²SCAN+U single point, 14 runs: from 5 s (4 atoms, 256 k-points, light settings) to 11 s (4 atoms, 1,323 k-points, spin-polarised) on 4 vCPUs (AMD EPYC), summing to 1.8 min.", "r²SCAN+U relaxation, 2 runs (4 atoms, 256 k-points, spin-polarised): 11 s (6 steps) and 13 s (7 steps) on 4 vCPUs (AMD EPYC).", "r²SCAN+U search for the lowest filling of the orbitals (4 atoms, 64 k-points, spin-polarised, light settings): 18 s on 4 vCPUs (AMD EPYC).", "r²SCAN+U single point with band energies, 2 runs (8 atoms, 675 k-points, spin-polarised): 11 s (bands at 13 k-points) and 16 s (bands at 90 k-points) on 4 vCPUs (AMD EPYC).", "Together these used 12 vCPU-minutes."]}}